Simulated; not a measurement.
{"formula": "NbO2", "space_group": "I4_1/a", "property": "a dopant's or impurity's charge states, levels and formation energy", "of": {"defect": "interstitial Al"}, "series": ["Guests between the atoms in NbO2 (I4_1/a)", "Al between the atoms in different crystals"], "results": {"r²SCAN": {"method": {"name": "r²SCAN supercell at one k-point, searched from several starting structures in PBEsol, corrected for its size, and set against HSE06's band edges", "program": "VASP 6.6.1 for the supercells and the alignment of the band edges, and our DFT code for the host's permittivities, gap in HSE06 and competing phases, with our own scripts for the search, the relaxations and the size correction", "known_error": "As it's run here, against 10 measured levels of interstitials (all in Si or Ge), this method was 0.08 eV off on average, or 7% of the gap (18% at worst), where guessing mid-gap is 27% off. Any that it didn't find in the gap (2) count as at its edge. That passed our mark. The tests of the method as it's run here weren't blind: the calculation, and our rules for which values count, were refined after results on those cases had been seen, though nothing was fitted to them. Formation energies were checked only for 8 interstitial 3d metals in Si, and were 0.43 eV (16%) from measured ones on average, and mostly too low.", "formation_energies": "They are VASP's, and aren't shifted to our DFT code's, since no repeat in that code gave one. Only one of the host's elements is set by our DFT code's formation energy of the host. VASP's PAW files here are lighter, and on 247 binary compounds such files' formation energies differed from our DFT code's by 2% on average, but by up to 0.6 eV an ion in oxides."}, "values": {"stable_charges": null, "transition_levels": null, "formation_energy_with_fermi_level_at_valence_band_top_eV": null, "formation_energy_with_fermi_level_in_mid_gap_eV": null}}, "HSE06": {"method": {"name": "HSE06 supercell at one k-point, with the atoms relaxed from where r²SCAN left them after a search in PBEsol, and corrected for its size", "program": "Our DFT code, after the semilocal runs in VASP 6.6.1, with our own scripts for the search, the relaxations and the size correction", "known_error": "As it's run here, against 9 measured levels of interstitials (all in Si or Ge), this method was 0.13 eV off on average, or 12% of the gap (28% at worst), where guessing mid-gap is 26% off. Any that it didn't find in the gap (2) count as at its edge. That missed our pass mark, since it lacked over a fifth of the levels. It gave no value for 1 more. The tests of the method as it's run here weren't blind: the calculation, and our rules for which values count, were refined after results on those cases had been seen, though nothing was fitted to them."}, "values": {"stable_charges": null, "transition_levels": null}}, "DD-RSH-CAM": {"method": {"name": "DD-RSH-CAM supercell at one k-point, with the atoms relaxed from where r²SCAN left them after a search in PBEsol, and corrected for its size", "program": "Our DFT code, after the semilocal runs in VASP 6.6.1, with our own scripts for the search, the relaxations and the size correction", "known_error": "As it's run here, against 9 measured levels of interstitials (all in Si or Ge), this method was 0.23 eV off on average, or 20% of the gap (54% at worst), and mostly too high, where guessing mid-gap is 26% off. Any that it didn't find in the gap (2) count as at its edge. That missed our pass mark, since it lacked over a fifth of the levels. It gave no value for 1 more. The tests of the method as it's run here weren't blind: the calculation, and our rules for which values count, were refined after results on those cases had been seen, though nothing was fitted to them."}, "values": {"stable_charges": null, "transition_levels": null}}}, "explaining_quantities": {"about": "These are for the first supercell, and the charges that came out stable, except those whose energy is only an estimate. Each functional relaxes from the last one's structure, and stops once it's predicted to gain under 8 meV more (16 in r²SCAN, after its first step), so distances may be a few hundredths of an Å off its own minimum, or still the last one's. One k-point can split bonds that should be equal, by as much as 6% for a soft centre in a narrow gap, and so a splitting of that size doesn't show a real distortion. A guest's move off its site may be false too. Orbitals are Kohn–Sham ones at the supercell's one k-point, which misses the band edges, and count from that functional's own valence-band top with no correction for the cell's charge, so they aren't transition levels. The nearest atoms needn't all be bonded.", "host_band_edges_on_r²SCAN's_structure_with_the_mean_potentials_aligned": {"r²SCAN": {"valence_band_top_eV": 0.0, "conduction_band_bottom_eV": 0.7}, "HSE06": {"valence_band_top_eV": -0.5, "conduction_band_bottom_eV": 1.0}}, "r²SCAN": {"moments_and_shares": "within VASP's atomic spheres", "by_charge": {"+3": {"is_settled": false, "nearest_atoms_Å": {"O": [1.79, 1.79, 1.94, 1.97, 1.97, 2.02]}, "the_cell's_moment_μB": 0, "highest_filled_orbital": {"eV": 0.22, "percent_on_the_guest": 0}, "lowest_empty_orbital": {"eV": 0.7, "percent_on_the_guest": 0}}}}, "HSE06": {"moments_and_shares": "Hirshfeld's and Voronoi's, in our DFT code", "by_charge": {"+3": {"is_settled": false, "nearest_atoms_Å": {"O": [1.78, 1.78, 1.96, 1.97, 2.01, 2.06]}, "largest_move_of_a_host_atom_Å": 0.54, "the_cell's_moment_μB": 0, "highest_filled_orbital": {"eV": 0.35, "percent_on_the_guest": 0}, "lowest_empty_orbital": {"eV": 1.58, "percent_on_the_guest": 0}}, "+2": {"is_settled": false, "nearest_atoms_Å": {"O": [1.78, 1.78, 1.96, 1.97, 2.01, 2.05]}, "the_cell's_moment_μB": 1, "moment_on_the_guest_μB": 0.0, "highest_filled_orbital": {"percent_on_the_guest": 0}, "lowest_empty_orbital": {"eV": 1.58, "percent_on_the_guest": 0}}}}, "DD-RSH-CAM": {"moments_and_shares": "Hirshfeld's and Voronoi's, in our DFT code", "by_charge": {"+3": {"is_settled": false, "nearest_atoms_Å": {"O": [1.77, 1.77, 1.95, 1.97, 2.01, 2.04]}, "largest_move_of_a_host_atom_Å": 0.54, "the_cell's_moment_μB": 0, "highest_filled_orbital": {"eV": 0.35, "percent_on_the_guest": 0}, "lowest_empty_orbital": {"eV": 1.62, "percent_on_the_guest": 0}}, "+2": {"is_settled": false, "nearest_atoms_Å": {"O": [1.77, 1.77, 1.95, 1.97, 2.02, 2.04]}, "the_cell's_moment_μB": 1, "moment_on_the_guest_μB": 0.0, "highest_filled_orbital": {"eV": 0.51, "percent_on_the_guest": 0}, "lowest_empty_orbital": {"eV": 1.61, "percent_on_the_guest": 0}}}}}, "structure": {"host": {"relaxed_in": "r²SCAN", "relaxed_by": "our DFT code", "origin_choice": 2, "cell": {"a": 13.726, "c": 5.99}, "sites": [["Nb", "16f", 0.114, 0.1244, 0.4736], ["Nb", "16f", 0.1251, 0.3845, 0.2206], ["O", "16f", 0.0127, 0.3742, 0.9898], ["O", "16f", 0.0259, 0.3757, 0.5032], ["O", "16f", 0.1251, 0.0129, 0.2573], ["O", "16f", 0.125, 0.0239, 0.7486]], "starting_structure": "a measured one from the Crystallography Open Database"}, "defect_in_r²SCAN": {"supercell_vectors_Å": [[-6.863, -6.863, -2.995], [-6.863, 6.863, -2.995], [0.0, 0.0, -11.981]], "the_16_nearest_atoms_from_the_guest_by_charge_Å": {"+3, not settled": [["O", -1.77, -0.28, -0.05], ["O", 1.76, 0.36, 0.06], ["O", 0.25, -1.34, 1.38], ["O", 0.34, -1.4, -1.34], ["O", -0.23, 1.46, -1.3], ["O", -0.36, 1.46, 1.34], ["Nb", -1.92, 1.93, -0.14], ["Nb", 2.11, -1.73, -0.02], ["Nb", -1.77, -1.62, 1.74], ["Nb", 1.61, 1.78, 1.82], ["Nb", -1.92, -1.94, -1.53], ["Nb", 1.81, 2.1, -1.5], ["O", -1.61, -2.94, 0.18], ["O", 1.67, 0.49, -2.93], ["O", -1.73, -0.38, -2.94], ["O", 1.51, 3.08, 0.22]]}}}, "notes": {"on all the methods": ["Charges from +3 to +1 were calculated, in a supercell of 96 atoms whose images lie 10.2 Å apart. There, at one mean-value k-point, away from Γ, VASP relaxed 38 defect structures with PBEsol, and then, with r²SCAN, the best at each charge that the defect held. A relaxation stops, often at its first step in the second functional, once it is predicted to gain under 4 meV more in the first or 8 meV in the second (16 after its first step), and that gain is counted. One that runs out of steps may have up to 50 meV left. The size correction (after Kumagai and Oba) uses a static permittivity of 22 to 36 by axis.", "Only its likeliest places were calculated, so a lower one may have been missed.", "A guest that takes a host atom's site, and leaves that atom between the others, can count as this defect too, but the search often misses such forms. The values aren't compared with those of the two as separate defects, which may cost less.", "Only the nearest neighbours are listed, so longer bonds may be left out.", "Every value leaves out spin–orbit coupling, which in r²SCAN hardly changes the host's gap.", "The host was relaxed with its symmetry kept. On a coarser k-mesh that both codes took, VASP's gap with the supercell's PAW files differs from our DFT code's in HSE06 by −0.031 eV (−2.1%).", "DD-RSH-CAM's share of exact exchange comes from the electronic permittivity in r²SCAN, and wasn't made self-consistent. Fitted to the screening in the random-phase approximation on r²SCAN's bands, its inverse range is 1.37 Å⁻¹.", "The search can miss a lower structure. In the quickest 59 settled defects of a random sample, twelve further random starting structures at each charge that they held lowered the least energy at some Fermi level by over 0.1 eV in 8, in r²SCAN's first supercell, and by up to 1.3 eV (26% of that gap). This record's search had no such random structures.", "These energies are the first supercell's alone, at one k-point. ", "To scale any error here, 0.1 eV is 6.7% of this crystal's gap in HSE06. The tests and other runs of ours that the methods' notes cite mostly used earlier builds of the programs."], "on r²SCAN": ["The band edges are HSE06's, by our DFT code, 1.5 eV apart, with the top placed by VASP. Aligned by the mean electrostatic potential, HSE06's valence-band top lies 0.50 eV below r²SCAN's, and its conduction-band bottom 0.31 eV above r²SCAN's, whose gap is 0.70 eV with the supercell's settings. Unless it is said below, a deep level stays put while those edges move, so its depth changes by that edge's shift.", "The defect's levels aren't settled, since the perfect crystal itself gains by the distortion that the defect sets off.", "What follows is what came out all the same, and none of it is settled. Started from the distortion around one of the defect's states, the perfect supercell falls by 0.73 eV in PBEsol, and each state's energy may hold a gain of that kind. As the Fermi level rises through the gap, the defect's charge goes from +3 to +2, then +1, then 0. (+3/+2) isn't settled: at a charge of +2, no sure result came of the search for a distortion that traps its electron. (+2/+1) isn't settled: at a charge of +2, no sure result came of the search for a distortion that traps its electron. (+1/0) isn't settled: at a charge of +1, a further electron may well be held like the one before it, but this method can't show by how much. It isn't known whether the defect can turn negative.", "At a charge of +3, it has 6 O at 1.79 to 2.02 Å.", "Formation energy, not settled: 1.51 eV with the Fermi level in mid-gap (−0.74 eV at the valence-band top and 3.28 eV or less at the conduction-band bottom), under the conditions of growth that favour the defect most, with a chemical potential, counted from the element at 0 K, of −2.70 eV for Al, in equilibrium with solid Al₂Nb₆O₁₁ (structure from our own calculations) and solid AlNbO₄ from the Materials Project. Where the energy is below zero, the defect would form until it had moved the Fermi level.", "These further numbers aren't settled. With a calculated band mass of 8.6 free-electron masses, a hydrogen-like model would bind the electron at a charge of +2 by roughly 1.2 eV, though it doesn't hold for so tight an orbit.", "The chemical potentials rest on energies at 0 K in r²SCAN, by our DFT code, of the elements, the host and any competing phases, each relaxed within its symmetry and searched for lower magnetic states in small cells. Those phases were picked from lists of known and predicted crystals by earlier calculations and learned potentials' estimates, so one may have been missed. Unmeasured cells that seem to be only the host with a little of the guest weren't counted.", "The potentials depend on a compound of which our lists have no measured structure. If it isn't really so stable, the defect would usually cost less.", "By these energies, which may misrank them, this crystal lies at least 3 meV per atom above another form of its formula. Competing phases that are at least four fifths that formula were raised by as much for that part of their atoms, or that difference would count many times over."], "on HSE06": ["The defect's levels aren't settled, since the perfect crystal itself gains by the distortion that the defect sets off. What follows is what came out all the same, and none of it is settled. Started from the distortion around one of the defect's states, the perfect supercell falls by 0.73 eV in PBEsol, and each state's energy may hold a gain of that kind.", "Our DFT code then relaxed the perfect cell and two of the defect's structures in HSE06, on the same lattice. The perfect cell's atoms moved by up to 0.04 Å, which gained 0.30 eV, and the defect's structures were given the same moves beforehand. The valence-band top and the gap of 1.50 eV are HSE06's by our DFT code for the crystal's own cell, whose atoms were relaxed likewise, but on a k-mesh and with its symmetry kept. That hardly changed the gap.", "At each structure's end our DFT code searched for a lower electronic state, with the net spin free. The atoms were held in that search, so it can miss a state that is lower only once they have moved. For the states that count it found none more than 0.03 eV lower.", "As the Fermi level rises through the gap, the defect's charge goes from +3 to +2, then +1, then 0. (+3/+2) lies 1.14 eV above the valence-band top and 0.36 eV below the conduction-band bottom. (+2/+1) isn't settled: at a charge of +1, a further electron may well be held like the one before it, but this method can't show by how much. (+1/0) isn't settled: at a charge of +1, a further electron may well be held like the one before it, but this method can't show by how much. It isn't known whether the defect can turn negative.", "Counting from the valence-band top, the study from r²SCAN's energies, in the same gap, has (+3/+2) not settled; (+2/+1) not settled; (+1/0) not settled.", "At a charge of +3, it has 6 O at 1.78 to 2.06 Å. At a charge of +2, with one unpaired electron and 55% of the atoms' spin on one Nb, it has 6 O at 1.78 to 2.05 Å.", "The defect's own relaxation in HSE06 gained 1.08 eV at +3 and 2.09 eV at +2.", "At a charge of +2 the defect can capture a hole from the valence-band top, which frees 1.14 eV. Its luminescence isn't settled, since its levels aren't, so these numbers are only for information. The atoms then move, by 1.5 amu^½ Å in mass-weighted distance, and give 0.48 eV to phonons, so the emission peaks at 0.66 eV. Of that relaxation, 0.14 eV is the correction for the cell's size, mostly for the ions' polarisation beyond it. The motion and its forces are only those within the cell. By the forces that set off that motion, the phonons' mean energy is 70 meV, and so the Huang–Rhys factor is 6.9. That makes the band 0.43 eV wide at half its height in the cold, and 0.46 eV at 300 K. The two states' parabolas cross 0.23 eV up, which is the classical barrier to capture without light. Any error in HSE06's gap passes into these energies.", "No sure result came of the search for a distortion that traps an electron at a charge of +3, so a lower state at a charge of +2 may have been missed."], "on DD-RSH-CAM": ["The defect's levels aren't settled, since the perfect crystal itself gains by the distortion that the defect sets off. What follows is what came out all the same, and none of it is settled. Started from the distortion around one of the defect's states, the perfect supercell falls by 0.73 eV in PBEsol, and each state's energy may hold a gain of that kind.", "Our DFT code then relaxed the perfect cell and two of the defect's structures in DD-RSH-CAM, on the same lattice. The perfect cell's atoms moved by up to 0.04 Å, which gained 0.40 eV, and the defect's structures were given the same moves beforehand. The valence-band top and the gap of 1.53 eV are DD-RSH-CAM's by our DFT code for the crystal's own cell, whose atoms were relaxed likewise, but on a k-mesh and with its symmetry kept. That narrowed the gap by 0.02 eV. DD-RSH-CAM's share of exact exchange falls from 100% at short range to 10% at long range, which is the inverse of the crystal's electronic permittivity, and is half way between at 0.3 Å. Where a band edge is made of d levels whose shell isn't full, DD-RSH-CAM's gap can be far too wide: by 1 to 3 eV in the monoxides from MnO to NiO (Liu et al., 2020, J. Phys.: Condens. Matter 32, 015502). In our tests it is 0.7 eV too wide in TiO₂, whose shell is empty, and in LiCoO₂, whose cobalt has no moment, it is 6.5 eV where HSE06 gives 4.2.", "At each structure's end our DFT code searched for a lower electronic state, with the net spin free. The atoms were held in that search, so it can miss a state that is lower only once they have moved. For the states that count it found none more than 0.03 eV lower.", "As the Fermi level rises through the gap, the defect's charge goes from +3 to +2, then +1, then 0. (+3/+2) lies 1.14 eV above the valence-band top and 0.39 eV below the conduction-band bottom. (+2/+1) isn't settled: at a charge of +1, a further electron may well be held like the one before it, but this method can't show by how much. (+1/0) isn't settled: at a charge of +1, a further electron may well be held like the one before it, but this method can't show by how much. It isn't known whether the defect can turn negative.", "Counting from the valence-band top, the study from r²SCAN's energies, in HSE06's gap of 1.5 eV, has (+3/+2) not settled; (+2/+1) not settled; (+1/0) not settled.", "At a charge of +3, it has 6 O at 1.77 to 2.04 Å. At a charge of +2, with one unpaired electron and 54% of the atoms' spin on one Nb, it has 6 O at 1.77 to 2.04 Å.", "The defect's own relaxation in DD-RSH-CAM gained 1.30 eV at +3 and 2.21 eV at +2.", "At a charge of +2 the defect can capture a hole from the valence-band top, which frees 1.14 eV. Its luminescence isn't settled, since its levels aren't, so these numbers are only for information. The atoms then move, by 1.7 amu^½ Å in mass-weighted distance, and give 0.52 eV to phonons, so the emission peaks at 0.62 eV. Of that relaxation, 0.15 eV is the correction for the cell's size, mostly for the ions' polarisation beyond it. The motion and its forces are only those within the cell. By the forces that set off that motion, the phonons' mean energy is 68 meV, and so the Huang–Rhys factor is 7.7. That makes the band 0.44 eV wide at half its height in the cold, and 0.47 eV at 300 K. The two states' parabolas cross 0.18 eV up, which is the classical barrier to capture without light. Any error in DD-RSH-CAM's gap passes into these energies.", "No sure result came of the search for a distortion that traps an electron at a charge of +3, so a lower state at a charge of +2 may have been missed."]}, "run_times": ["HSE06 single point, with a search for lower states, in our DFT code, 2 runs (96 to 97 atoms): 475 to 1,178 s each on 8 vCPUs (AMD EPYC, Intel Xeon).", "HSE06 relaxation, with a search for lower states, in our DFT code, 4 runs (96 to 97 atoms): 885 to 4,074 s each on 8 vCPUs (AMD EPYC, Intel Xeon).", "HSE06 band edges of the host in our DFT code (48 atoms): 78 s on 16 vCPUs (AMD EPYC).", "HSE06 relaxation of the host's own cell in our DFT code (48 atoms): 531 s on 8 vCPUs (AMD EPYC).", "HSE06 band edges of the host in our DFT code (48 atoms): 174 s on 8 vCPUs (AMD EPYC).", "DD-RSH-CAM single point, with a search for lower states, in our DFT code, 2 runs (96 to 97 atoms): 643 to 2,214 s each on 8 vCPUs (Intel Xeon).", "DD-RSH-CAM relaxation, with a search for lower states, in our DFT code, 4 runs (96 to 97 atoms): 1,795 to 9,836 s each on 8 vCPUs (Intel Xeon).", "DD-RSH-CAM band edges of the host in our DFT code (48 atoms): 197 s on 16 vCPUs (AMD EPYC).", "DD-RSH-CAM relaxation of the host's own cell in our DFT code (48 atoms): 778 s on 8 vCPUs (AMD EPYC).", "DD-RSH-CAM band edges of the host in our DFT code (48 atoms): 281 s on 8 vCPUs (AMD EPYC)."]}